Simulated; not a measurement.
{"formula": "Eu4MgTi3O12", "space_group": "P-1", "property": "Bader charges", "method": {"name": "r²SCAN, with Bader's analysis of the density", "program": "our DFT code", "known_error": "In our tests on over 100 crystals, our DFT code's and VASP's mean charges of an element differed by 0.01 e in the median, and by about 0.3 e at most, in perchlorates, where our DFT code's match a calculation with all the electrons."}, "notes": ["Sites are numbered by element in the order of the structure's list, and are given only where an element's atoms differ by 0.05 e or more.", "A Bader charge is not an oxidation state: in a salt it's usually smaller, and in an alloy it also counts how the atoms share the space.", "Our own script averages the atoms' charges, and gives any maximum of the density on a bond between two like atoms of a non-metal or metalloid to those atoms.", "Electrons between the atoms, as in an electride, count as an atom's unless the density has a maximum there.", "The remaining notes are on the crystal's structure and ground state.", "r²SCAN can make the volume of a compound of divalent Eu 5% too small. It also binds trivalent Eu too weakly, by about 0.6 eV for each Eu atom beyond its usual error, in our test against measurement.", "r²SCAN can choose the wrong magnetic order in a metal."], "caution": "The crystal's structure or ground state is in some doubt; see the notes after the results.", "structure": {"cell": {"a": 5.469, "b": 5.529, "c": 7.772, "alpha": 89.98, "beta": 89.94, "gamma": 89.91}, "sites": [["Eu", "2i", 0.0083, 0.5402, 0.7593], ["Eu", "2i", 0.4954, 0.0342, 0.7586], ["Mg", "1a", 0, 0, 0], ["Ti", "1b", 0, 0, 0.5], ["Ti", "1e", 0.5, 0.5, 0], ["Ti", "1h", 0.5, 0.5, 0.5], ["O", "2i", 0.0719, 0.0167, 0.2604], ["O", "2i", 0.2177, 0.2981, 0.9643], ["O", "2i", 0.2157, 0.2886, 0.5394], ["O", "2i", 0.2883, 0.7847, 0.5386], ["O", "2i", 0.2984, 0.783, 0.9638], ["O", "2i", 0.428, 0.5151, 0.2541]], "relaxed_in": "r²SCAN", "starting_structure": "a guess, made by putting other elements into another crystal's structure, and relaxing or resizing it with learned potentials"}, "values": {"mean_charges_e": {"Eu": 1.88, "Mg": 1.75, "Ti": 2.32, "O": -1.35}, "charges_of_unlike_sites_e": {"O1": -1.37, "O2": -1.39, "O3": -1.32, "O4": -1.32, "O5": -1.39, "O6": -1.32}, "mean_basin_volumes_Å3": {"Eu": 15.5, "Mg": 4.3, "Ti": 6.7, "O": 12.4}}, "ground_state": {"method": "r²SCAN", "program": "our DFT code", "energy_above_hull_meV_per_atom": 0, "magnetic_order": "ferromagnetic", "kind_of_order_is_decided_in_this_method": false}, "notes_on_the_results": {"notes": ["The remaining notes are on the crystal's structure and ground state.", "Its Eu has a moment of about 6 μB, which marks it as trivalent, or nearly so. The real trivalent ion has no moment in its ground state, since its orbital moment, which is left out here, cancels its spin. r²SCAN also puts its one empty majority-spin 4f level at or just above the Fermi level, which closes any real gap or makes it far too narrow.", "The magnetic order is undecided, since the lowest states are too close to rank with confidence.", "r²SCAN puts europium's filled 4f states too high, which often closes a gap, and then makes its magnetic order unreliable. In that functional the crystal's electrons nearly fill whole bands, so the real one may well be a semiconductor."]}, "run_times": {"this_property": ["Our DFT code, r²SCAN single point with Bader charges (20 atoms, 378 k-points, spin-polarised): 3.0 min on 16 vCPUs (AMD EPYC)."]}}